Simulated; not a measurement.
{"step": "Al(MeCp)I2* → AlI2* + (MeCp)*", "abbreviations": {"MeCp": "methylcyclopentadienyl, C6H7"}, "face": "Al₃Sc(111)", "about": "Part of a network of reactions for the thermal atomic layer deposition of Al3Sc on itself. The slab was cut from the crystal at rev-vdW-DF2's lattice (a = 4.094 Å), and is 7.3 Å thick, with its lowest 50% of atoms held and Al and Sc outermost. In rev-vdW-DF2 it had the lowest surface energy of 9 endings of 5 low-index faces that aren't polar, each in its smallest cell, at chemical potentials midway between those of the film's equilibria with its two neighbouring solids. In rev-vdW-DF2's tests of this slab with Cl, CO and an adatom, a finer k-mesh than the energies' moved an energy of adsorption by up to 0.03 eV (2.3%), a wider cell (where the site was the same) by 0.04 eV (2.8%), and more held layers by 0.11 eV (7.6%), where the percentages are of those energies' mean size.", "method": "Plane-wave PAW DFT in our DFT code. rev-vdW-DF2 made the structures and vibrations, from starts that learned potentials proposed, and r²SCAN+rVV10, optB88-vdW and RPBE are single points on those structures. optB88-vdW is close kin to rev-vdW-DF2, so their agreement shows little, and RPBE has no dispersion, so it binds large fragments too weakly. A star marks what is adsorbed. Each fragment is alone in its cell on a clean face, where a film that grows is crowded and rough. Energies are electronic, with no zero-point energy unless they say so. The slab is Al48Sc16, with its lowest 32 atoms held, in a cell of 1.16 nm² by 25 Å, with a dipole correction. Its k-mesh is 2×2 shifted for structures and 3×3 shifted for energies, which are extrapolated from a Gaussian smearing of 0.2 eV. Each energy had a search for lower electronic states. rev-vdW-DF2's also tested for a magnet, and the other methods have spin only where it found one. Wavenumbers are with the slab held still, so by the reduced mass the stretch of a bond to one of its atoms is too low, by up to about half where that atom is much the lighter. Reactants and products are each at their lowest found, and apart, from runs that aren't among those timed here. Free molecules and solids were relaxed in rev-vdW-DF2 too, in cells and meshes of their own, and each method has one cutoff for them and the slab. Atoms count as bonded within 1.22 times the sum of their covalent radii plus 0.1 Å, and hollows of different stacking aren't told apart.", "search": "The learned potential PET-MAD began 32 scans, and refined the lowest, which it also tried at 24 other places. Another learned potential climbed from 32 copies of the lowest tops. DFT tried 3 of the lowest paths, and a lower one may exist. Moves between sites and conformers are taken to be faster than the step. One calculator jumped between all these structures, which is the likely cause of any warning on its trajectory's energy.", "known_errors": ["Against 15 barriers of small molecules on Ru, Rh, Ir and NiAl, derived from measurements (three are those of functionals that match molecular beams, one of them RPBE), the mean absolute error was 0.41 eV (46% of the mean size) in rev-vdW-DF2, 0.50 (55%) in r²SCAN+rVV10, 0.35 (39%) in optB88-vdW and 0.16 (18%) in RPBE. On average rev-vdW-DF2 put the 7 from the gas 0.56 eV (77%) too low, the 5 splittings on the surface 0.29 eV (31%) too low and the 3 recombinations 0.28 eV (22%) too high. In rev-vdW-DF2, 29 differences between them of over 0.2 eV (0.87 on average) were 58% off, and 86% had the right sign. So rev-vdW-DF2 missed our pass mark (0.2 eV and 25%, with differences under 50% off and 85% right in sign). RPBE met it. Trends between faces are barely tested. No measured case had a halogen, a precursor or a large ligand, or was on Mo or a silicide.", "In all 26 whole reactions that were checked against tabulated enthalpies (of metal halides, carbonyls and RuO₄), all four methods put the way from the gaseous precursor to the film too far uphill, by a mean 1.6 to 1.9 eV a molecule (47% to 57% of the mean size). Their spread doesn't show this error, and how it's shared among the steps is unknown.", "A random 162 steps were searched again on PET-MAD alone, about three times as hard and from another seed. In rev-vdW-DF2 its top was over 0.1 eV lower (about 14% of a typical barrier) in 24, and that much higher in 11. Only 10 of the lower ones were converged saddles that lead to the products, and those were at most 0.5 eV lower.", "As a test of the program alone, VASP made r²SCAN+rVV10 single points on the same structures for 1099 steps of smaller fragments without spin. Its barriers differed from our DFT code's by a mean 0.004 eV (0.6% of their mean size), and by at most 0.03."], "outcome": "The top is a saddle that was converged on DFT's forces, with a negative curvature along its mode. DFT relaxations from its two sides gave the structures before and after it. Those could stop at 0.05 eV/Å, so either may be a shelf and no true minimum.", "top_above_the_reactants_eV": {"rev-vdW-DF2": 0.2, "r²SCAN+rVV10": 0.16, "optB88-vdW": 0.2, "RPBE": 0.14, "range": "0.06 eV, 34% of their mean size (0.04 eV without RPBE)"}, "top_above_the_free_molecule_eV": {"rev-vdW-DF2": -2.28, "r²SCAN+rVV10": -2.24, "optB88-vdW": -2.38, "RPBE": -0.67, "range": "1.71 eV, 90% of their mean size (0.14 eV without RPBE)", "signs": "agree"}, "reaction_energy_eV": {"rev-vdW-DF2": -0.37, "r²SCAN+rVV10": -0.33, "optB88-vdW": -0.31, "RPBE": -0.38, "range": "0.07 eV, 20% of their mean size (0.06 eV without RPBE)", "signs": "agree"}, "rates": {"about": "By transition-state theory, at kT/h over the highest in free energy of the top and the two sides, with no tunnelling, diffusion or count of equivalent paths. Where two fragments meet, a constant is per site, and is to be multiplied by both coverages. The adsorbate's atoms vibrate harmonically on a rigid slab, with imaginary modes and those under 50 cm⁻¹ raised to that, which understates the entropy of what is loosely bound.", "°C": [200, 300, 400], "forward": {"rev-vdW-DF2_zero_point_change_to_the_top_eV": -0.01, "rev-vdW-DF2_prefactor_over_the_top_at_300_°C_per_s": "2.1e+12", "log10_rate_constant_per_s": {"rev-vdW-DF2": [10.2, 10.6, 10.9], "r²SCAN+rVV10": [10.7, 11.0, 11.2], "optB88-vdW": [10.3, 10.6, 10.9], "RPBE": [10.9, 11.2, 11.4], "range": [0.7, 0.6, 0.5], "range_without_RPBE": [0.5, 0.4, 0.3]}}, "backward": {"rev-vdW-DF2_zero_point_change_to_the_top_eV": -0.03, "rev-vdW-DF2_prefactor_over_the_top_at_300_°C_per_s": "3.1e+12", "log10_rate_constant_per_s": {"rev-vdW-DF2": [6.7, 7.7, 8.5], "r²SCAN+rVV10": [7.5, 8.4, 9.0], "optB88-vdW": [7.4, 8.3, 9.0], "RPBE": [7.2, 8.2, 8.9], "range": [0.8, 0.7, 0.5], "range_without_RPBE": [0.8, 0.7, 0.5]}}, "from_the_gas": {"about": "Of an ideal gas that is trapped at every collision, and then either leaves or takes this step, on 15 sites a nm².", "collisions_per_site_and_s_at_10_Pa": [4300.0, 3900.0, 3600.0], "log10_chance_per_collision": {"rev-vdW-DF2": [0.0, 0.0, 0.0], "r²SCAN+rVV10": [0.0, 0.0, 0.0], "optB88-vdW": [0.0, 0.0, 0.0], "RPBE": [0.0, -0.2, -0.5], "range": [0.0, 0.2, 0.5], "range_without_RPBE": [0.0, 0.0, 0.0]}}}, "in_rev-vdW-DF2": {"apart": {"Al(MeCp)I2*": "Al to 2 Al and 1 Sc; C to 1 Sc; I to 1 Sc (×2)", "AlI2*": "Al to 2 Al and 1 Sc; I to 1 Sc (×2)", "(MeCp)*": "C to 1 Sc (×5)"}, "along_the_path": {"before": {"eV_against_the_top_on_the_structures_mesh": -0.23, "parting_Al1–C7_Å": 2.1, "bonded": "Al to 2 Al and 1 Sc; C to 1 Sc; I to 1 Sc (×2)"}, "top": {"eV_against_the_top_on_the_structures_mesh": 0.0, "parting_Al1–C7_Å": 2.21, "bonded": "Al to 3 Al; C to 1 Sc (×2); I to 1 Sc (×2)"}, "after": {"eV_against_the_top_on_the_structures_mesh": -0.34, "parting_Al1–C7_Å": 3.28, "bonded": "Al to 3 Al; C to 1 Sc (×5); I to 1 Sc (×2)"}}, "at_the_top": {"bonds_to_the_slab_Å": {"Al1–Al(s)": [2.62, 2.77, 2.82], "C11–Sc(s)": [2.53], "C13–Sc(s)": [2.59], "I15–Sc(s)": [3.02], "I16–Sc(s)": [3.08]}, "own_bonds_Å": {"C2–C6": 1.49, "Al1–C7": 2.21, "C6–C7": 1.46, "C7–C9": 1.45, "C9–C11": 1.39, "C6–C13": 1.4, "C11–C13": 1.44, "Al1–I15": 2.8, "Al1–I16": 2.78}, "bader_charge_e": -0.91, "bader_charges_e": {"Al1": 1.12, "C2": 0.02, "C6": -0.05, "C7": -0.47, "C9": -0.09, "C11": -0.17, "C13": -0.17, "I15": -0.68, "I16": -0.68}, "work_function_eV": {"clean": 4.43, "with_it": 4.3}, "d_band_centre_of_the_bonded_atoms_when_clean_eV": 1.95, "largest_move_of_a_slab_atom_Å": 0.67, "wavenumbers_cm-1": "32i 19 35 46 53 60 66 76 101 110 135 150 187 218 226 259 299 343 586 609 624 672 740 792 823 860 915 960 978 1009 1016 1070 1168 1208 1292 1355 1367 1396 1414 1427 1473 2921 2971 3008 3011 3103 3114 3130", "structure_Å": "Al1 0.00 0.00 1.88; C2 -2.47 2.39 3.47; H3 -3.08 3.30 3.35; H4 -2.89 1.61 2.81; H5 -2.60 2.02 4.50; C6 -1.04 2.66 3.17; C7 0.06 1.70 3.28; H8 0.02 0.93 4.06; C9 1.28 2.45 3.07; H10 2.29 2.04 3.14; C11 0.95 3.79 2.83; H12 1.67 4.60 2.72; C13 -0.48 3.91 2.87; H14 -1.04 4.84 2.82; I15 -2.06 -1.49 3.05; I16 2.20 -1.31 2.96; Al(s) 0.22 -1.76 -0.25; Al(s) -1.27 0.85 -0.25; Al(s) 1.70 0.85 -0.21; Sc(s) 0.22 3.24 0.47; Sc(s) -2.61 -1.67 0.09; Sc(s) 3.07 -1.67 0.03"}}, "notes": ["No barrier was sought between the gas and its adsorbed state."], "run_times": ["a search for a fragment's poses with the learned potential PET-MAD (80 atoms): 1,141 s on 16 vCPUs (AMD EPYC).", "a search for a step's saddles with the learned potential PET-MAD (80 atoms): 1,247 s on 16 vCPUs (AMD EPYC).", "rev-vdW-DF2 search for a saddle and its ends in our DFT code, with the learned potential PET-MAD choosing the steps, 2 runs (80 atoms): 339 to 674 s each on 16 vCPUs (AMD EPYC).", "rev-vdW-DF2 relaxation of a slab in our DFT code (64 atoms): 17 s on 16 vCPUs (AMD EPYC).", "rev-vdW-DF2 single point on a slab in our DFT code, with a search for lower electronic states, 3 runs (64 to 80 atoms): 14 to 269 s each on 16 vCPUs (AMD EPYC).", "r²SCAN+rVV10 single point on a slab in our DFT code, with a search for lower electronic states, 2 runs (64 to 80 atoms): 59 to 172 s each on 16 vCPUs (AMD EPYC).", "optB88-vdW single point on a slab in our DFT code, with a search for lower electronic states, 2 runs (64 to 80 atoms): 23 to 48 s each on 16 vCPUs (AMD EPYC).", "RPBE single point on a slab in our DFT code, with a search for lower electronic states, 2 runs (64 to 80 atoms): 12 to 34 s each on 16 vCPUs (AMD EPYC).", "searches for saddles and their ends with a learned potential, and not DFT (80 atoms): 19 s on one shared H100.", "rev-vdW-DF2 force constants of an adsorbate by finite differences in our DFT code, 3 runs (80 atoms): 408 to 463 s each on 16 vCPUs (AMD EPYC)."]}